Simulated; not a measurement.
{"step": "Ta(NH)Cl4* → Ta(NH)Cl3* + Cl*", "face": "ε-TaN(10-11)", "about": "Part of a network of reactions for the thermal atomic layer deposition of TaN on itself. The slab was cut from the crystal at rev-vdW-DF2's lattice (a = 5.210, c = 2.913 Å), and is 9.2 Å thick, with its lowest 58% of atoms held and N outermost. In rev-vdW-DF2 it had the lowest surface energy of 12 endings with the film's own formula, of 4 low-index faces that aren't polar, each in its smallest cell. In rev-vdW-DF2's tests of this slab with Cl, CO and an adatom, a finer k-mesh than the energies' moved an energy of adsorption by up to 0.02 eV (0.7%), a wider cell (where the site was the same) by 0.006 eV (0.3%), and more held layers by 0.03 eV (1.1%), where the percentages are of those energies' mean size. Vibrations are taken on a rigid slab, so by the reduced mass the stretch of a bond to one of its N, other than H's, can be a quarter or more too low. The film is taken to be this form of the crystal, though it may grow in another, or be amorphous.", "method": "Plane-wave PAW DFT in our DFT code. rev-vdW-DF2 made the structures and vibrations, from starts that learned potentials proposed, and r²SCAN+rVV10, optB88-vdW and RPBE are single points on those structures. optB88-vdW is close kin to rev-vdW-DF2, so their agreement shows little, and RPBE has no dispersion, so it binds large fragments too weakly. A star marks what is adsorbed. Each fragment is alone in its cell on a clean face, where a film that grows is crowded and rough. Energies are electronic, with no zero-point energy unless they say so. The slab is Ta48N48, with its lowest 56 atoms held, in a cell of 1.12 nm² by 25 Å, with a dipole correction. Its k-mesh is 2×2 shifted for structures and 3×3 shifted for energies, which are extrapolated from a Gaussian smearing of 0.2 eV. Each energy had a search for lower electronic states. rev-vdW-DF2's also tested for a magnet, and the other methods have spin only where it found one. Wavenumbers are with the slab held still, so by the reduced mass the stretch of a bond to one of its atoms is too low, by up to about half where that atom is much the lighter. Reactants and products are each at their lowest found, and apart, from runs that aren't among those timed here. Atoms count as bonded within 1.22 times the sum of their covalent radii plus 0.1 Å, and hollows of different stacking aren't told apart.", "search": "The learned potential PET-MAD began 18 scans and 40 guesses with the bonds half made, and refined the lowest, which it also tried at 24 other places. Another learned potential climbed from 32 copies of the lowest tops. A second search began from a low pose of Ta(NH)Cl4* that DFT had relaxed, and DFT also tried pulling that apart. DFT tried 2 of the lowest paths, and a lower one may exist. Moves between sites and conformers are taken to be faster than the step. One calculator jumped between all these structures, which is the likely cause of any warning on its trajectory's energy.", "known_errors": ["Against 15 barriers of small molecules on Ru, Rh, Ir and NiAl, derived from measurements (three are those of functionals that match molecular beams, one of them RPBE), the mean absolute error was 0.41 eV (46% of the mean size) in rev-vdW-DF2, 0.50 (55%) in r²SCAN+rVV10, 0.35 (39%) in optB88-vdW and 0.16 (18%) in RPBE. On average rev-vdW-DF2 put the 7 from the gas 0.56 eV (77%) too low, the 5 splittings on the surface 0.29 eV (31%) too low and the 3 recombinations 0.28 eV (22%) too high. In rev-vdW-DF2, 29 differences between them of over 0.2 eV (0.87 on average) were 58% off, and 86% had the right sign. So rev-vdW-DF2 missed our pass mark (0.2 eV and 25%, with differences under 50% off and 85% right in sign). RPBE met it. Trends between faces are barely tested. No measured case had a halogen, a precursor or a large ligand, or was on Mo or a silicide.", "In all 26 whole reactions that were checked against tabulated enthalpies (of metal halides, carbonyls and RuO₄), all four methods put the way from the gaseous precursor to the film too far uphill, by a mean 1.6 to 1.9 eV a molecule (47% to 57% of the mean size). Their spread doesn't show this error, and how it's shared among the steps is unknown.", "A random 162 steps were searched again on PET-MAD alone, about three times as hard and from another seed. In rev-vdW-DF2 its top was over 0.1 eV lower (about 14% of a typical barrier) in 24, and that much higher in 11. Only 10 of the lower ones were converged saddles that lead to the products, and those were at most 0.5 eV lower.", "As a test of the program alone, VASP made r²SCAN+rVV10 single points on the same structures for 1099 steps of smaller fragments without spin. Its barriers differed from our DFT code's by a mean 0.004 eV (0.6% of their mean size), and by at most 0.03."], "outcome": "The top is a saddle that was converged on DFT's forces, with a negative curvature along its mode. DFT relaxations from its two sides gave the structures before and after it. Those could stop at 0.05 eV/Å, so either may be a shelf and no true minimum.", "top_above_the_reactants_eV": {"rev-vdW-DF2": 0.05, "r²SCAN+rVV10": 0.06, "optB88-vdW": 0.06, "RPBE": 0.07, "range": "0.02 eV, of values near zero (0.01 eV without RPBE)"}, "reaction_energy_eV": {"rev-vdW-DF2": -1.28, "r²SCAN+rVV10": -1.37, "optB88-vdW": -1.27, "RPBE": -1.51, "range": "0.24 eV, 18% of their mean size (0.10 eV without RPBE)", "signs": "agree"}, "rates": {"about": "By transition-state theory, at kT/h over the highest in free energy of the top and the two sides, with no tunnelling, diffusion or count of equivalent paths. Where two fragments meet, a constant is per site, and is to be multiplied by both coverages. The adsorbate's atoms vibrate harmonically on a rigid slab, with imaginary modes and those under 50 cm⁻¹ raised to that, which understates the entropy of what is loosely bound.", "°C": [200, 300, 400], "forward": {"rev-vdW-DF2_zero_point_change_to_the_top_eV": -0.01, "rev-vdW-DF2_prefactor_over_the_top_at_300_°C_per_s": "1.8e+12", "log10_rate_constant_per_s": {"rev-vdW-DF2": [11.8, 11.9, 11.9], "r²SCAN+rVV10": [11.7, 11.8, 11.9], "optB88-vdW": [11.6, 11.8, 11.8], "RPBE": [11.5, 11.7, 11.8], "range": [0.3, 0.2, 0.1], "range_without_RPBE": [0.2, 0.1, 0.1]}}, "backward": {"rev-vdW-DF2_zero_point_change_to_the_top_eV": -0.03, "rev-vdW-DF2_prefactor_over_the_top_at_300_°C_per_s": "3.4e+12", "log10_rate_constant_per_s": {"rev-vdW-DF2": [-1.3, 1.1, 2.8], "r²SCAN+rVV10": [-2.4, 0.3, 2.1], "optB88-vdW": [-1.4, 1.0, 2.8], "RPBE": [-4.0, -1.1, 0.9], "range": [2.7, 2.2, 1.9], "range_without_RPBE": [1.1, 0.8, 0.7]}}}, "in_rev-vdW-DF2": {"apart": {"Ta(NH)Cl4*": "Ta to 1 N and 2 Ta; Cl to 1 Ta (×3); N to 2 Ta", "Ta(NH)Cl3*": "Ta to 1 N and 4 Ta; Cl to 1 Ta; N to 2 Ta", "Cl*": "Cl to 2 Ta"}, "along_the_path": {"before": {"eV_against_the_top_on_the_structures_mesh": -0.05, "parting_Ta1–Cl3_Å": 2.62, "bonded": "Ta to 1 N and 2 Ta; Cl to 1 Ta (×3); N to 2 Ta"}, "top": {"eV_against_the_top_on_the_structures_mesh": 0.0, "parting_Ta1–Cl3_Å": 3.1, "bonded": "Ta to 1 N and 2 Ta; Cl to 1 Ta (×2); Cl to 2 Ta; N to 2 Ta"}, "after": {"eV_against_the_top_on_the_structures_mesh": -0.27, "parting_Ta1–Cl3_Å": 4.85, "bonded": "Ta to 1 N and 2 Ta; Cl to 2 Ta (×2); Cl to 1 Ta; N to 2 Ta"}}, "at_the_top": {"bonds_to_the_slab_Å": {"Ta1–N(s)": [1.99], "Ta1–Ta(s)": [2.83, 2.96], "Cl3–Ta(s)": [2.44], "Cl4–Ta(s)": [2.55], "Cl5–Ta(s)": [2.51, 2.93], "N6–Ta(s)": [2.18, 2.25]}, "own_bonds_Å": {"Ta1–Cl2": 2.33, "Ta1–Cl4": 2.55, "Ta1–Cl5": 2.81, "Ta1–N6": 2.0, "N6–H7": 1.03}, "bader_charge_e": -1.39, "bader_charges_e": {"Ta1": 2.04, "Cl2": -0.58, "Cl3": -0.61, "Cl4": -0.59, "Cl5": -0.63, "N6": -1.4, "H7": 0.37}, "work_function_eV": {"clean": 4.28, "with_it": 5.03}, "d_band_centre_of_the_bonded_atoms_when_clean_eV": 0.88, "largest_move_of_a_slab_atom_Å": 0.17, "wavenumbers_cm-1": "44i 61 75 84 86 104 112 123 139 148 183 228 260 264 350 363 425 631 658 809 3292", "structure_Å": "Ta1 0.00 0.00 1.62; Cl2 0.48 0.11 3.90; Cl3 2.31 -2.06 1.77; Cl4 -2.40 0.75 2.02; Cl5 2.39 1.45 1.42; N6 -1.02 -1.44 0.68; H7 -1.64 -2.00 1.28; Ta(s) 1.22 0.15 -0.92; Ta(s) -2.10 0.19 -0.46; N(s) -0.31 1.22 0.08; Ta(s) 3.31 -2.38 -0.43; Ta(s) 3.38 2.74 -0.50; Ta(s) -0.70 -2.47 -1.21"}}, "doubts": ["Some of these results are doubtful; see the notes after them."], "notes_on_the_results": {"doubts": ["Ta(NH)Cl4* is 0.61 eV higher in rev-vdW-DF2 in the lowest pose found with no bond past the usual limit."]}, "run_times": ["a search for a fragment's poses with the learned potential PET-MAD (103 atoms): 798 s on 16 vCPUs (AMD EPYC).", "a search for a step's saddles with the learned potential PET-MAD, 2 runs (103 atoms): 931 to 1,148 s each on 16 vCPUs (Intel Xeon).", "rev-vdW-DF2 search for a saddle and its ends in our DFT code, with the learned potential PET-MAD choosing the steps, 4 runs (103 atoms): 609 to 5,546 s each on 16 vCPUs (AMD EPYC, Intel Xeon).", "rev-vdW-DF2 relaxation of a slab in our DFT code (96 atoms): 72 s on 16 vCPUs (AMD EPYC).", "rev-vdW-DF2 single point on a slab in our DFT code, with a search for lower electronic states, 3 runs (96 to 103 atoms): 51 to 1,028 s each on 16 vCPUs (Intel Xeon).", "r²SCAN+rVV10 single point on a slab in our DFT code, with a search for lower electronic states, 2 runs (96 to 103 atoms): 320 to 514 s each on 16 vCPUs (AMD EPYC, Intel Xeon).", "optB88-vdW single point on a slab in our DFT code, with a search for lower electronic states, 2 runs (96 to 103 atoms): 78 to 179 s each on 16 vCPUs (AMD EPYC, Intel Xeon).", "RPBE single point on a slab in our DFT code, with a search for lower electronic states, 2 runs (96 to 103 atoms): 100 to 153 s each on 16 vCPUs (Intel Xeon).", "searches for saddles and their ends with a learned potential, and not DFT (103 atoms): 12 s on one shared H100.", "rev-vdW-DF2 force constants of an adsorbate by finite differences in our DFT code, 2 runs (103 atoms): 529 to 1,686 s each on 16 vCPUs (AMD EPYC, Intel Xeon)."]}